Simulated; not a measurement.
{"formula": "Ca9O2F14", "space_group": "P-3", "property": "refractive index and optical absorption", "method": {"name": "r²SCAN by independent particles, moved to HSE06's gap, without excitons, local fields, phonons or spin–orbit coupling", "program": "dft", "known_error": "In our tests on 54 crystals with direct gaps over 1.2 eV, it missed the refractive index measured below the gap by 3% on average, while Abbe numbers were about a quarter too high, and absorption near the edge was often only half the measured."}, "notes": ["The onsets share the error of HSE06's gap. In our tests on 19 crystals other than halides to which it gave over 6 eV, HSE06 missed the measured gap, mostly an edge of absorption, by 0.65 eV on average, and was usually too narrow.", "The remaining notes are on the crystal's structure and ground state.", "The gap of a halide in r²SCAN is typically 25 to 35% too narrow, by our tests."], "structure": {"cell": {"a": 6.71, "c": 9.316}, "sites": [["Ca", "1a", 0, 0, 0], ["Ca", "2d", "1/3", "2/3", 0.0259], ["Ca", "6g", 0.0464, 0.3489, 0.3385], ["O", "2d", "1/3", "2/3", 0.2572], ["F", "2c", 0, 0, 0.2553], ["F", "6g", 0.043, 0.6878, 0.9088], ["F", "6g", 0.0613, 0.3761, 0.5901]], "relaxed_in": "r²SCAN", "starting_structure": "a calculated one from the Alexandria database"}, "values": {"refractive_index_at_long_wavelengths": 1.5, "electronic_permittivity": 2.25, "refractive_index_at_589_nm": 1.51, "refractive_index_at_589_nm_by_polarisation": {"across c": 1.51, "along c": 1.52}, "birefringence_at_long_wavelengths": 0.01, "birefringence_at_589_nm": 0.011, "abbe_number": 74, "onset_of_direct_absorption_at_1_per_μm_eV": 6.35, "onset_above_band_gap_eV": 0.16, "onset_of_direct_absorption_at_10_per_μm_eV": 7.59, "direct_absorption_at_589_nm_per_μm": 0, "efficiency_of_an_ideal_solar_cell_0.5_μm_thick_by_direct_absorption_percent": 0.0}, "ground_state": {"method": "r²SCAN", "program": "dft", "energy_above_hull_meV_per_atom": 44, "magnetic_order": "none"}, "notes_on_the_results": {"notes": ["Every transition is moved up by 1.11 eV, which makes the least direct gap 6.19 eV, as in HSE06. That is also its band gap.", "The transition across r²SCAN's least direct gap, at Γ, is weak: its Kane energy 2|p|²/m is 0.57 eV, as a mean over polarisations (0.86 across c and 0.00 along c). That is summed over the 2 transitions within about 0.03 eV of the lowest. The first transition at that point whose mean Kane energy is 1 eV or more lies 2.49 eV higher.", "Some polarisation reaches 1 per μm at 6.26 eV, and at 6.41 eV all of them do, a spread of 0.15 eV. By axis, it is first reached at 6.26 eV across c and 6.41 eV along c.", "Up to 13 eV, the mean ε₂, smoothed by 0.1 eV, has 5 peaks, of which the lowest in energy and the most prominent are 0.36 at 7.6 eV, 1.9 at 9.4 eV, 3.0 at 11.8 eV and 3.1 at 12.5 eV."]}, "run_times": {"this_property": ["HSE06 single point with band energies (25 atoms, 18 k-points, bands at 2 k-points): 24 s on 16 vCPUs (AMD EPYC).", "r²SCAN single point with independent-particle optics (25 atoms, 48 k-points, 222 bands, k·p interpolation between the k-points): 61 s on 4 vCPUs (AMD EPYC).", "r²SCAN single point with independent-particle optics (25 atoms, 48 k-points, 1 k-point for the optics, 94 empty bands): 22 s on 4 vCPUs (AMD EPYC).", "Together these used 12 vCPU-minutes."]}}